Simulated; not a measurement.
{"material": "amorphous HfO₂", "nominal_atomic_percent": {"Hf": 33.33, "O": 66.67}, "how_its_cells_were_made": "The learned potential PET-MAD-S 1.6 cooled 6 melts of about 99 atoms (starting temperature 4300 to 4500 K) at 95 to 99 K/ps, with its pressure corrected to DFT's, to 45% of their starting temperature, and then to 300 K in a few ps. VASP, in r²SCAN+rVV10 without spin, then relaxed each glass's atoms and volume at 0 K. Springs kept the hot anions from pairing. So fast a quench leaves more disorder than a real glass has, and the composition may really crystallise or unmix.", "cell": "Number 3 of 6. One cell's values scatter about the glass's.", "atoms_in_the_cell": {"Hf": 33, "O": 66}, "structure": {"method": "A learned potential's quench, last relaxed in r²SCAN+rVV10 by our DFT code.", "cubic_cell_side_angstrom": 10.62, "positions_angstrom": {"Hf": [[0.77, 8.09, 8.76], [5.62, 7.42, 6.09], [2.09, 2.56, 10.05], [5.12, 10.28, 4.73], [1.93, 9.75, 0.83], [8.25, 8.97, 8.03], [3.25, 7.96, 3.12], [7.32, 1.33, 8.72], [2.44, 1.9, 2.57], [1.22, 5.26, 0.71], [6.73, 5.97, 9.48], [7.47, 5.8, 3.47], [5.5, 8.29, 0.72], [3.5, 5.43, 8.84], [8.26, 1.42, 5.53], [1.44, 0.3, 7.46], [9.8, 0.6, 0.3], [10.61, 9.1, 5.47], [9.42, 3.91, 8.77], [9.1, 8.07, 0.61], [9.14, 6.21, 6.38], [4.38, 5.15, 1.77], [5.23, 0.73, 1.15], [5.3, 2.8, 3.93], [6.56, 4.01, 6.74], [2.35, 6.8, 6.13], [4.05, 9.18, 8.34], [0.99, 3.76, 5.76], [0.38, 6.73, 3.27], [3.91, 2.4, 7.05], [7.98, 9.4, 3.38], [10.07, 3.13, 2.98], [7.49, 3.25, 0.87]], "O": [[3.24, 1.24, 0.57], [4.76, 6.84, 10.06], [0.33, 7.14, 6.85], [9.39, 7.59, 9.1], [4.0, 6.95, 4.91], [6.22, 2.32, 2.15], [1.32, 2.69, 3.97], [6.32, 9.82, 1.92], [1.73, 6.49, 9.55], [4.94, 7.07, 2.25], [8.72, 8.18, 6.23], [1.36, 5.46, 4.8], [0.78, 1.14, 9.43], [1.06, 0.12, 5.58], [4.72, 3.87, 5.83], [5.74, 4.79, 3.31], [3.81, 9.28, 1.46], [8.26, 4.22, 2.54], [1.48, 8.41, 2.17], [7.25, 7.67, 10.49], [3.44, 0.5, 7.9], [0.57, 4.02, 9.69], [7.99, 5.24, 7.84], [5.22, 9.81, 9.9], [6.67, 7.65, 7.92], [1.37, 3.11, 1.27], [8.33, 4.79, 10.23], [9.71, 2.79, 4.94], [7.04, 3.01, 5.04], [6.02, 4.75, 0.52], [9.32, 5.85, 4.45], [8.3, 2.65, 7.4], [8.34, 10.33, 9.62], [8.81, 2.25, 9.86], [2.12, 8.82, 7.19], [0.1, 9.27, 10.5], [10.33, 9.71, 7.64], [3.96, 7.15, 7.54], [0.9, 0.63, 1.69], [7.6, 0.11, 7.08], [3.45, 3.3, 8.82], [2.4, 9.21, 9.56], [1.51, 7.91, 4.59], [0.17, 4.85, 2.46], [6.41, 8.5, 4.52], [9.78, 8.31, 3.73], [9.11, 1.98, 1.67], [4.53, 1.42, 5.41], [4.29, 1.05, 2.99], [10.45, 6.77, 1.12], [5.45, 5.04, 8.19], [7.85, 7.42, 2.35], [10.24, 4.53, 6.99], [6.33, 1.79, 10.41], [1.81, 2.3, 6.91], [3.46, 9.57, 4.14], [5.04, 9.37, 6.55], [8.94, 9.85, 1.61], [3.13, 4.62, 0.16], [3.68, 3.5, 2.76], [6.92, 0.55, 4.19], [2.46, 6.09, 2.21], [2.42, 5.0, 7.1], [6.98, 5.88, 5.58], [5.83, 2.32, 7.75], [9.21, 10.47, 4.71]]}}, "density": {"method": "The volume that VASP's r²SCAN+rVV10 gave after the learned potential's quench.", "known_error": "It was 4% from the measured density (root mean square) in 45 oxide glasses and dense films.", "g_per_cm3": 9.63}, "thermal_conductivity": {"method": "Calculated by the harmonic theory of Allen and Feldman, in r²SCAN+rVV10 without spin, by our plane-wave PAW DFT code. That relaxed the cell's atoms again at its volume, to 0.003 eV/Å, and found its force constants by perturbation theory, at 500 eV and Γ. They were interpolated to 4×4×4 wavevectors, with the long-ranged forces of the Born charges. A mode's diffusivity sums its couplings to the others by the heat flux, and we gave that sum's delta function a Gaussian's standard deviation of 1.2 meV, which is four spacings of the lower half of the modes. The modes have Bose–Einstein statistics, and the structure is frozen at every temperature. Anharmonicity, the long free paths of sound waves, any electrons' heat and a film's interfaces are left out.", "known_error": "It usually reads low, and it failed its check on films. For about 55 bulk oxide glasses at room temperature, it gave a median 0.8 of the measured value, and 0.65 to 1.1 for eight in ten. About a quarter of those were measured as diffusivities, which we multiplied by our own heat capacities. For 19 oxide and nitride films the median was 0.8 too, but that range was 0.5 to 1.6, and it predicted the changes between one laboratory's films no better than assuming none. In–Zn and In–Ga–Zn oxides read 0.45 to 0.75, and no oxide of Hf or Zr could be checked. Other temperatures are nearly unchecked, and the cold values can be much lower still, as Si₃N₄'s was at 100 K.", "at_300_k_w_per_m_k": 0.875, "along_x_y_and_z_at_300_k_w_per_m_k": [0.855, 0.889, 0.881], "by_temperature_w_per_m_k": {"100 K": 0.424, "150 K": 0.589, "200 K": 0.716, "250 K": 0.808, "300 K": 0.875, "400 K": 0.958, "500 K": 1.0, "600 K": 1.03}}, "dielectric_response": {"method": "Perturbation theory in r²SCAN+rVV10 by our DFT code, on a shifted 2×2×2 mesh, with the ions' part from the harmonic modes at Γ. One soft mode can dominate that part in a cell.", "known_error": "These weren't themselves checked against measurements. In 356 oxide cells both constants were a median 2% above those of a method in VASP, whose static constant erred by about 25% against measured oxides. That one was 1.6 to 1.8 times too high for five of nine films with much La or Zr, and only 0.4 to 0.6 of the four highest measured constants, those of Nb₂O₅, SrTa₂O₆, LaLuO₃ and a bismuth borate.", "electronic_dielectric_constant": 4.45, "static_dielectric_constant": 19.6, "mean_born_charges_e": {"Hf": 5.02, "O": -2.51}}, "run_times": ["r²SCAN+rVV10 relaxation, perturbation theory with a field and Allen–Feldman sums in our DFT code (99 atoms): 964 s on 16 vCPUs (AMD EPYC)."]}